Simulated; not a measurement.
{"series": "exchange with a surface group, as the crystal changes (reaction: H₂(g) + F* → H* + HF(g); face: (001)-2×1; cover of the other sites: F)", "what_changes": "the crystal", "about": "These values are gathered from the members' own records, and the series may have further members that aren't given here. A pair of members is compared in the methods that have both. The methods disagree on it if two put it in opposite orders, each by more than any stated margin, and it's otherwise too close to tell if one is within that margin. Signs are counted likewise. A percentage is null where the mean size is within the margin. Agreement between methods doesn't show that they're right.", "quantities": [{"quantity": "the barrier from the lowest earlier minimum on the surface to the saddle, in eV", "methods_and_checks": ["Plane-wave PAW DFT on slabs in the DFT code, with no zero-point terms. A learned potential proposed the structures, r²SCAN+rVV10 converged them, and any other method is a single point on those. This sort of step hasn't been checked against measurements. Where 17 of our saddles' energies from the gas were set against experiments, mostly for small molecules on silicon and metals, r²SCAN+rVV10 was off by 0.38 eV on average (70% of their mean size), and too low in 16. On the same structures the error was 0.30 eV (55%) in rev-vdW-DF2, 0.28 eV (51%) in RPBE. RPBE has no dispersion term, so can put a state that dispersion binds, as it does a large adsorbed molecule, far too high. The methods' agreement is therefore also counted without it. A value “on a cluster” is a hybrid's on the slab, corrected to the named method on a cluster that is cut from it, and so isn't independent of that hybrid's."], "members": [{"member": "Ge, at a surface Ge atom", "r²SCAN+rVV10": 1.52, "CCSD(T) on a cluster": 1.79, "HSE06-D3(BJ)": 1.54, "rev-vdW-DF2": 1.41, "RPBE": 1.51, "ωB97M-V": 1.68}, {"member": "Si, at a surface Si atom", "r²SCAN+rVV10": 2.05, "CCSD(T) on a cluster": 2.31, "HSE06-D3(BJ)": 2.05, "rev-vdW-DF2": 1.97, "RPBE": 2.06, "ωB97M-V": 2.18}], "agreement": {"margin": 0.03, "all methods but CCSD(T) on a cluster and RPBE": {"on_each_member's_sign": {"agree": 2, "disagree": 0}, "on_each_pair's_order": {"agree": 1, "disagree": 0}}, "all methods": {"on_each_member's_sign": {"agree": 2, "disagree": 0}, "on_each_pair's_order": {"agree": 1, "disagree": 0}}, "HSE06-D3(BJ) against r²SCAN+rVV10": {"on_each_member's_sign": {"agree": 2, "disagree": 0}, "on_each_pair's_order": {"agree": 1, "disagree": 0}, "mean_difference": 0.01, "mean_absolute_difference_as_percent_of_the_mean_size": 0.6, "mean_absolute_difference_in_changes_between_members_as_percent_of_their_mean_size": 3.8}, "rev-vdW-DF2 against r²SCAN+rVV10": {"on_each_member's_sign": {"agree": 2, "disagree": 0}, "on_each_pair's_order": {"agree": 1, "disagree": 0}, "mean_difference": -0.095, "mean_absolute_difference_as_percent_of_the_mean_size": 5.3, "mean_absolute_difference_in_changes_between_members_as_percent_of_their_mean_size": 5.7}, "ωB97M-V against r²SCAN+rVV10": {"on_each_member's_sign": {"agree": 2, "disagree": 0}, "on_each_pair's_order": {"agree": 1, "disagree": 0}, "mean_difference": 0.145, "mean_absolute_difference_as_percent_of_the_mean_size": 8.1, "mean_absolute_difference_in_changes_between_members_as_percent_of_their_mean_size": 5.7}, "CCSD(T) on a cluster against r²SCAN+rVV10": {"on_each_member's_sign": {"agree": 2, "disagree": 0}, "on_each_pair's_order": {"agree": 1, "disagree": 0}, "mean_difference": 0.265, "mean_absolute_difference_as_percent_of_the_mean_size": 14.8, "mean_absolute_difference_in_changes_between_members_as_percent_of_their_mean_size": 1.9}, "RPBE against r²SCAN+rVV10": {"on_each_member's_sign": {"agree": 2, "disagree": 0}, "on_each_pair's_order": {"agree": 1, "disagree": 0}, "mean_difference": 0.0, "mean_absolute_difference_as_percent_of_the_mean_size": 0.6, "mean_absolute_difference_in_changes_between_members_as_percent_of_their_mean_size": 3.8}}}, {"quantity": "the largest rise on the whole way from the reactants to the products, any desorption included, in eV", "methods_and_checks": ["Plane-wave PAW DFT on slabs in the DFT code, with no zero-point terms. A learned potential proposed the structures, r²SCAN+rVV10 converged them, and any other method is a single point on those. This sort of step hasn't been checked against measurements. Where 17 of our saddles' energies from the gas were set against experiments, mostly for small molecules on silicon and metals, r²SCAN+rVV10 was off by 0.38 eV on average (70% of their mean size), and too low in 16. On the same structures the error was 0.30 eV (55%) in rev-vdW-DF2, 0.28 eV (51%) in RPBE. RPBE has no dispersion term, so can put a state that dispersion binds, as it does a large adsorbed molecule, far too high. The methods' agreement is therefore also counted without it. A value “on a cluster” is a hybrid's on the slab, corrected to the named method on a cluster that is cut from it, and so isn't independent of that hybrid's."], "members": [{"member": "Ge, at a surface Ge atom", "r²SCAN+rVV10": 1.52, "CCSD(T) on a cluster": 1.79, "HSE06-D3(BJ)": 1.54, "rev-vdW-DF2": 1.41, "RPBE": 1.62, "ωB97M-V": 1.68}, {"member": "Si, at a surface Si atom", "r²SCAN+rVV10": 2.05, "CCSD(T) on a cluster": 2.31, "HSE06-D3(BJ)": 2.05, "rev-vdW-DF2": 1.97, "RPBE": 2.12, "ωB97M-V": 2.18}], "agreement": {"margin": 0.03, "all methods but CCSD(T) on a cluster and RPBE": {"on_each_member's_sign": {"agree": 2, "disagree": 0}, "on_each_pair's_order": {"agree": 1, "disagree": 0}}, "all methods": {"on_each_member's_sign": {"agree": 2, "disagree": 0}, "on_each_pair's_order": {"agree": 1, "disagree": 0}}, "HSE06-D3(BJ) against r²SCAN+rVV10": {"on_each_member's_sign": {"agree": 2, "disagree": 0}, "on_each_pair's_order": {"agree": 1, "disagree": 0}, "mean_difference": 0.01, "mean_absolute_difference_as_percent_of_the_mean_size": 0.6, "mean_absolute_difference_in_changes_between_members_as_percent_of_their_mean_size": 3.8}, "rev-vdW-DF2 against r²SCAN+rVV10": {"on_each_member's_sign": {"agree": 2, "disagree": 0}, "on_each_pair's_order": {"agree": 1, "disagree": 0}, "mean_difference": -0.095, "mean_absolute_difference_as_percent_of_the_mean_size": 5.3, "mean_absolute_difference_in_changes_between_members_as_percent_of_their_mean_size": 5.7}, "ωB97M-V against r²SCAN+rVV10": {"on_each_member's_sign": {"agree": 2, "disagree": 0}, "on_each_pair's_order": {"agree": 1, "disagree": 0}, "mean_difference": 0.145, "mean_absolute_difference_as_percent_of_the_mean_size": 8.1, "mean_absolute_difference_in_changes_between_members_as_percent_of_their_mean_size": 5.7}, "CCSD(T) on a cluster against r²SCAN+rVV10": {"on_each_member's_sign": {"agree": 2, "disagree": 0}, "on_each_pair's_order": {"agree": 1, "disagree": 0}, "mean_difference": 0.265, "mean_absolute_difference_as_percent_of_the_mean_size": 14.8, "mean_absolute_difference_in_changes_between_members_as_percent_of_their_mean_size": 1.9}, "RPBE against r²SCAN+rVV10": {"on_each_member's_sign": {"agree": 2, "disagree": 0}, "on_each_pair's_order": {"agree": 1, "disagree": 0}, "mean_difference": 0.085, "mean_absolute_difference_as_percent_of_the_mean_size": 4.8, "mean_absolute_difference_in_changes_between_members_as_percent_of_their_mean_size": 5.7}}}, {"quantity": "the saddle's energy from the gas, in eV", "methods_and_checks": ["Plane-wave PAW DFT on slabs in the DFT code, with no zero-point terms. A learned potential proposed the structures, r²SCAN+rVV10 converged them, and any other method is a single point on those. This sort of step hasn't been checked against measurements. Where 17 of our saddles' energies from the gas were set against experiments, mostly for small molecules on silicon and metals, r²SCAN+rVV10 was off by 0.38 eV on average (70% of their mean size), and too low in 16. On the same structures the error was 0.30 eV (55%) in rev-vdW-DF2, 0.28 eV (51%) in RPBE. RPBE has no dispersion term, so can put a state that dispersion binds, as it does a large adsorbed molecule, far too high. The methods' agreement is therefore also counted without it. A value “on a cluster” is a hybrid's on the slab, corrected to the named method on a cluster that is cut from it, and so isn't independent of that hybrid's."], "members": [{"member": "Ge, at a surface Ge atom", "r²SCAN+rVV10": 1.41, "CCSD(T) on a cluster": 1.67, "HSE06-D3(BJ)": 1.44, "rev-vdW-DF2": 1.35, "RPBE": 1.62, "ωB97M-V": 1.55}, {"member": "Si, at a surface Si atom", "r²SCAN+rVV10": 1.98, "CCSD(T) on a cluster": 2.23, "HSE06-D3(BJ)": 1.98, "rev-vdW-DF2": 1.91, "RPBE": 2.12, "ωB97M-V": 2.1}], "agreement": {"margin": 0.03, "all methods but CCSD(T) on a cluster and RPBE": {"on_each_member's_sign": {"agree": 2, "disagree": 0}, "on_each_pair's_order": {"agree": 1, "disagree": 0}}, "all methods": {"on_each_member's_sign": {"agree": 2, "disagree": 0}, "on_each_pair's_order": {"agree": 1, "disagree": 0}}, "HSE06-D3(BJ) against r²SCAN+rVV10": {"on_each_member's_sign": {"agree": 2, "disagree": 0}, "on_each_pair's_order": {"agree": 1, "disagree": 0}, "mean_difference": 0.015, "mean_absolute_difference_as_percent_of_the_mean_size": 0.9, "mean_absolute_difference_in_changes_between_members_as_percent_of_their_mean_size": 5.3}, "rev-vdW-DF2 against r²SCAN+rVV10": {"on_each_member's_sign": {"agree": 2, "disagree": 0}, "on_each_pair's_order": {"agree": 1, "disagree": 0}, "mean_difference": -0.065, "mean_absolute_difference_as_percent_of_the_mean_size": 3.8, "mean_absolute_difference_in_changes_between_members_as_percent_of_their_mean_size": 1.8}, "ωB97M-V against r²SCAN+rVV10": {"on_each_member's_sign": {"agree": 2, "disagree": 0}, "on_each_pair's_order": {"agree": 1, "disagree": 0}, "mean_difference": 0.13, "mean_absolute_difference_as_percent_of_the_mean_size": 7.7, "mean_absolute_difference_in_changes_between_members_as_percent_of_their_mean_size": 3.5}, "CCSD(T) on a cluster against r²SCAN+rVV10": {"on_each_member's_sign": {"agree": 2, "disagree": 0}, "on_each_pair's_order": {"agree": 1, "disagree": 0}, "mean_difference": 0.255, "mean_absolute_difference_as_percent_of_the_mean_size": 15.0, "mean_absolute_difference_in_changes_between_members_as_percent_of_their_mean_size": 1.8}, "RPBE against r²SCAN+rVV10": {"on_each_member's_sign": {"agree": 2, "disagree": 0}, "on_each_pair's_order": {"agree": 1, "disagree": 0}, "mean_difference": 0.175, "mean_absolute_difference_as_percent_of_the_mean_size": 10.3, "mean_absolute_difference_in_changes_between_members_as_percent_of_their_mean_size": 12.3}}}, {"quantity": "the adsorption energy, in eV", "methods_and_checks": ["Plane-wave PAW DFT on slabs in the DFT code, with no zero-point terms. A learned potential proposed the structures, r²SCAN+rVV10 converged them, and any other method is a single point on those. This sort of step hasn't been checked against measurements. Where 17 of our saddles' energies from the gas were set against experiments, mostly for small molecules on silicon and metals, r²SCAN+rVV10 was off by 0.38 eV on average (70% of their mean size), and too low in 16. On the same structures the error was 0.30 eV (55%) in rev-vdW-DF2, 0.28 eV (51%) in RPBE. RPBE has no dispersion term, so can put a state that dispersion binds, as it does a large adsorbed molecule, far too high. The methods' agreement is therefore also counted without it. A value “on a cluster” is a hybrid's on the slab, corrected to the named method on a cluster that is cut from it, and so isn't independent of that hybrid's."], "members": [{"member": "Ge, at a surface Ge atom", "r²SCAN+rVV10": -0.1, "CCSD(T) on a cluster": -0.12, "HSE06-D3(BJ)": -0.1, "rev-vdW-DF2": -0.06, "RPBE": 0.1, "ωB97M-V": -0.13}, {"member": "Si, at a surface Si atom", "r²SCAN+rVV10": -0.07, "CCSD(T) on a cluster": -0.08, "HSE06-D3(BJ)": -0.08, "rev-vdW-DF2": -0.06, "RPBE": 0.06, "ωB97M-V": -0.08}], "agreement": {"margin": 0.03, "all methods but CCSD(T) on a cluster and RPBE": {"on_each_member's_sign": {"agree": 2, "disagree": 0}, "on_each_pair's_order": {"agree": 0, "disagree": 0, "too_close_to_tell": 1}}, "all methods": {"on_each_member's_sign": {"agree": 0, "disagree": 2}, "on_each_pair's_order": {"agree": 0, "disagree": 1}}, "HSE06-D3(BJ) against r²SCAN+rVV10": {"on_each_member's_sign": {"agree": 2, "disagree": 0}, "on_each_pair's_order": {"agree": 0, "disagree": 0, "too_close_to_tell": 1}, "mean_difference": -0.005, "mean_absolute_difference_as_percent_of_the_mean_size": 5.9, "mean_absolute_difference_in_changes_between_members_as_percent_of_their_mean_size": null}, "rev-vdW-DF2 against r²SCAN+rVV10": {"on_each_member's_sign": {"agree": 2, "disagree": 0}, "on_each_pair's_order": {"agree": 0, "disagree": 0, "too_close_to_tell": 1}, "mean_difference": 0.025, "mean_absolute_difference_as_percent_of_the_mean_size": 29.4, "mean_absolute_difference_in_changes_between_members_as_percent_of_their_mean_size": null}, "ωB97M-V against r²SCAN+rVV10": {"on_each_member's_sign": {"agree": 2, "disagree": 0}, "on_each_pair's_order": {"agree": 0, "disagree": 0, "too_close_to_tell": 1}, "mean_difference": -0.02, "mean_absolute_difference_as_percent_of_the_mean_size": 23.5, "mean_absolute_difference_in_changes_between_members_as_percent_of_their_mean_size": null}, "CCSD(T) on a cluster against r²SCAN+rVV10": {"on_each_member's_sign": {"agree": 2, "disagree": 0}, "on_each_pair's_order": {"agree": 0, "disagree": 0, "too_close_to_tell": 1}, "mean_difference": -0.015, "mean_absolute_difference_as_percent_of_the_mean_size": 17.6, "mean_absolute_difference_in_changes_between_members_as_percent_of_their_mean_size": null}, "RPBE against r²SCAN+rVV10": {"on_each_member's_sign": {"agree": 0, "disagree": 2}, "on_each_pair's_order": {"agree": 0, "disagree": 0, "too_close_to_tell": 1}, "mean_difference": 0.165, "mean_absolute_difference_as_percent_of_the_mean_size": 194.1, "mean_absolute_difference_in_changes_between_members_as_percent_of_their_mean_size": null}}}, {"quantity": "the reaction energy, in eV", "methods_and_checks": ["Plane-wave PAW DFT on slabs in the DFT code, with no zero-point terms. A learned potential proposed the structures, r²SCAN+rVV10 converged them, and any other method is a single point on those. This sort of step hasn't been checked against measurements. Where 17 of our saddles' energies from the gas were set against experiments, mostly for small molecules on silicon and metals, r²SCAN+rVV10 was off by 0.38 eV on average (70% of their mean size), and too low in 16. On the same structures the error was 0.30 eV (55%) in rev-vdW-DF2, 0.28 eV (51%) in RPBE. RPBE has no dispersion term, so can put a state that dispersion binds, as it does a large adsorbed molecule, far too high. The methods' agreement is therefore also counted without it. A value “on a cluster” is a hybrid's on the slab, corrected to the named method on a cluster that is cut from it, and so isn't independent of that hybrid's."], "members": [{"member": "Ge, at a surface Ge atom", "r²SCAN+rVV10": 0.15, "CCSD(T) on a cluster": -0.06, "HSE06-D3(BJ)": -0.04, "rev-vdW-DF2": 0.16, "RPBE": 0.09, "ωB97M-V": -0.01}, {"member": "Si, at a surface Si atom", "r²SCAN+rVV10": 0.93, "CCSD(T) on a cluster": 0.81, "HSE06-D3(BJ)": 0.75, "rev-vdW-DF2": 0.89, "RPBE": 0.75, "ωB97M-V": 0.84}], "agreement": {"margin": 0.03, "all methods but CCSD(T) on a cluster and RPBE": {"on_each_member's_sign": {"agree": 1, "disagree": 1}, "on_each_pair's_order": {"agree": 1, "disagree": 0}}, "all methods": {"on_each_member's_sign": {"agree": 1, "disagree": 1}, "on_each_pair's_order": {"agree": 1, "disagree": 0}}, "HSE06-D3(BJ) against r²SCAN+rVV10": {"on_each_member's_sign": {"agree": 1, "disagree": 1}, "on_each_pair's_order": {"agree": 1, "disagree": 0}, "mean_difference": -0.185, "mean_absolute_difference_as_percent_of_the_mean_size": 34.3, "mean_absolute_difference_in_changes_between_members_as_percent_of_their_mean_size": 1.3}, "rev-vdW-DF2 against r²SCAN+rVV10": {"on_each_member's_sign": {"agree": 2, "disagree": 0}, "on_each_pair's_order": {"agree": 1, "disagree": 0}, "mean_difference": -0.015, "mean_absolute_difference_as_percent_of_the_mean_size": 4.6, "mean_absolute_difference_in_changes_between_members_as_percent_of_their_mean_size": 6.4}, "ωB97M-V against r²SCAN+rVV10": {"on_each_member's_sign": {"agree": 1, "disagree": 0, "too_close_to_tell": 1}, "on_each_pair's_order": {"agree": 1, "disagree": 0}, "mean_difference": -0.125, "mean_absolute_difference_as_percent_of_the_mean_size": 23.1, "mean_absolute_difference_in_changes_between_members_as_percent_of_their_mean_size": 9.0}, "CCSD(T) on a cluster against r²SCAN+rVV10": {"on_each_member's_sign": {"agree": 1, "disagree": 1}, "on_each_pair's_order": {"agree": 1, "disagree": 0}, "mean_difference": -0.165, "mean_absolute_difference_as_percent_of_the_mean_size": 30.6, "mean_absolute_difference_in_changes_between_members_as_percent_of_their_mean_size": 11.5}, "RPBE against r²SCAN+rVV10": {"on_each_member's_sign": {"agree": 2, "disagree": 0}, "on_each_pair's_order": {"agree": 1, "disagree": 0}, "mean_difference": -0.12, "mean_absolute_difference_as_percent_of_the_mean_size": 22.2, "mean_absolute_difference_in_changes_between_members_as_percent_of_their_mean_size": 15.4}}}]}